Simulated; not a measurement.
{"formula": "Co4Ni3Pd", "space_group": "C2/m", "property": "relaxed structure and formation energy", "method": {"name": "r²SCAN", "program": "dft", "known_error": "On magnetic metals in our tests, it missed measured formation enthalpies by 0.08 eV per atom and volumes by 2% on average. Its competing phases and elements may have used any of our builds. Put on one zero, their energies agreed within 0.13 meV per atom in nine of ten, but about one magnetic run in fifty ended in another state."}, "notes": ["A learned potential took the relaxation's first steps, and DFT finished it. No distortion of lower symmetry was looked for, except any that an order of spins or orbitals brings, so the crystal may be unstable against one.", "The hull is built from a list of measured and predicted phases of these elements, in the same method. Most of those were relaxed by a learned potential and then loosely by DFT, which in a few left the potential's cell as it was.", "In our tests the cohesive energies of 22 transition metals missed by 0.4 eV per atom on average, and a compound carries its elements' errors in proportion.", "The states at the Fermi level are averaged over about 0.1 eV.", "A label such as Co1 counts that element's sites, in the structure's order.", "The formation energy is relative to ferromagnetic fcc Co (lower in r²SCAN than its usual form), ferromagnetic fcc Ni and fcc Pd (ferromagnetic in r²SCAN, unlike the real metal; the moments lower that metal by about 10 meV per Pd atom).", "Our list of phases has no other structure of this formula, so none was compared.", "r²SCAN puts the magnetic metals Cr, Fe and Co too low in energy beside many of their compounds, so one that has been made can seem unstable, most of all where that element is among its competing phases. In our tests, the formation energies of CoSb, Co₂P, Zr₂Co, HfCo₂, FeGe, FeSi and Cr₃Si lay about 0.1 to 0.2 eV per atom above measured ones, but those of Pt's alloys with Cr or Fe (CrPt₃, FePt, FePt₃ and Fe₃Pt) lay about as far below.", "r²SCAN can give a metal moments that are too large, or that the real one lacks, and can choose the wrong order."], "structure": {"cell": {"a": 16.417, "b": 2.522, "c": 4.374, "beta": 95.23}, "sites": [["Co", "4i", 0.1327, 0, 0.3772], ["Co", "4i", 0.2485, 0, 0.7531], ["Ni", "2a", 0, 0, 0], ["Ni", "4i", 0.3733, 0, 0.1157], ["Pd", "2d", 0, 0.5, 0.5]], "relaxed_in": "r²SCAN", "before_relaxation": {"source": "a calculated one from the Alexandria database", "space_group": "C2/m", "cell": {"a": 16.589, "b": 2.547, "c": 4.393, "beta": 94.9}, "sites": [["Co", "4i", 0.1321, 0, 0.3752], ["Co", "4i", 0.2493, 0, 0.749], ["Ni", "2a", 0, 0, 0], ["Ni", "4i", 0.3723, 0, 0.1174], ["Pd", "2d", 0, 0.5, 0.5]]}}, "values": {"formation_energy_eV_per_atom": 0.044, "energy_above_hull_meV_per_atom": 68, "cohesive_energy_eV_per_atom": 4.58, "band_gap_eV": 0.0, "states_at_fermi_level_per_eV_per_atom": 0.94, "unenhanced_sommerfeld_coefficient_mJ_per_K2_per_mol_of_atoms": 2.2, "density_g_per_cm3": 9.54, "volume_Å3_per_atom": 11.27, "magnetic_order": "ferromagnetic", "kind_of_order_is_decided_in_this_method": true, "net_moment_μB_per_formula_unit": 10.06, "dimensions_of_bonding": 3, "is_polar": false, "nearest_neighbours_Å": {"Co–Co": 2.4, "Co–Ni": 2.47, "Ni–Ni": 2.52, "Pd–Pd": 2.52}, "neighbours": {"Co1": "5 Co (1 at 2.40, 2 at 2.43 and 2 at 2.52 Å), 5 Ni (2 at 2.49, 2 at 2.56 and 1 at 2.61 Å) and 2 Pd at 2.61 Å [cuboctahedron]", "Co2": "9 Co at 2.40 to 2.55 Å and 3 Ni at 2.47 Å [cuboctahedron]", "Ni1": "6 Ni at 2.52 Å, 4 Pd at 2.52 Å and 2 Co at 2.61 Å [cuboctahedron]", "Ni2": "7 Co (3 at 2.47, 2 at 2.49 and 2 at 2.56 Å), 4 Ni at 2.52 Å and 1 Pd at 2.55 Å [cuboctahedron]", "Pd": "2 Pd at 2.52 Å, 6 Ni (4 at 2.52 and 2 at 2.55 Å) and 4 Co at 2.61 Å [cuboctahedron]"}, "lowest_mixture_of_other_formulas": [{"formula": "CoNi", "space_group": "Pmma", "share_of_atoms": 0.604, "formation_energy_eV_per_atom": -0.024, "structure_is_from": "our own calculations"}, {"formula": "Co3Ni", "space_group": "P6_3/mmc", "share_of_atoms": 0.208, "formation_energy_eV_per_atom": -0.021, "structure_is_from": "the Materials Project"}, {"formula": "Co2NiPd6", "space_group": "Fmmm", "share_of_atoms": 0.188, "formation_energy_eV_per_atom": -0.027, "structure_is_by_analogy": true}], "energy_above_that_mixture_meV_per_atom": 68}, "run_times": {"relaxation_and_ground_state": ["The learned potential PET-OMat, first guess at the structure, which DFT may not use (8 atoms): 7 s on 4 vCPUs (AMD EPYC).", "r²SCAN single point, 17 runs (8 atoms): from 16 s (360 k-points, light settings) to 2.2 min (360 k-points, spin-polarised, light settings) on 4 vCPUs (Intel Xeon), summing to 10 min.", "r²SCAN single point, 27 runs (spin-polarised): from 10 s (16 atoms, 180 k-points, light settings) to 97 s (16 atoms, 560 k-points) on 16 vCPUs, summing to 16 min.", "r²SCAN relaxation, 5 runs (spin-polarised): from 28 s (16 atoms, 224 k-points, 5 steps) to 2.8 min (16 atoms, 240 k-points, 9 steps) on 16 vCPUs, summing to 6.6 min.", "r²SCAN single point (16 atoms, 196 k-points, spin-polarised, light settings): 88 s on 16 vCPUs (Intel Xeon).", "r²SCAN relaxation (16 atoms, 224 k-points, spin-polarised, 11 steps): 51 min on 16 vCPUs (Intel Xeon).", "r²SCAN single point with band energies, 2 runs (8 atoms, 1,120 k-points, bands at 363 k-points, spin-polarised): 31 to 40 s each on 16 vCPUs (Intel Xeon).", "Together these used 21 vCPU-hours."]}}